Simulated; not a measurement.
{"formula": "V3Cu2N", "space_group": "P4_132", "property": "electric field gradients and quadrupole couplings", "method": {"name": "r²SCAN", "program": "dft", "known_error": "In our tests on 74 crystals, 83 quadrupole couplings of various elements lay typically 10% from the measured ones, and within 25% four times in five, though small ones can be far off."}, "notes": ["The gradients are for atoms at rest. Vzz is the tensor's principal value of largest size. A coupling is the size of eQVzz/h, for the isotope's tabulated quadrupole moment Q (Stone, IAEA, INDC(NDS)-0833, 2021)."], "caution": "Some of these results are doubtful; see the notes after them.", "structure": {"cell": {"a": 6.433}, "sites": [["V", "12d", 0.125, 0.2102, 0.4602], ["Cu", "8c", 0.0722, 0.0722, 0.0722], ["N", "4a", 0.375, 0.375, 0.375]], "relaxed_in": "r²SCAN", "starting_structure": "a calculated one from the Alexandria database"}, "values": {"sites": {"V": {"Vzz_1e21_V_per_m2": 6.81, "asymmetry": 0.54, "isotope": "51V", "quadrupole_coupling_size_MHz": 8.56, "highest_NQR_line_MHz": 1.78}, "Cu": {"Vzz_1e21_V_per_m2": -0.27, "asymmetry": 0.0, "Vzz_axis": "along ⟨111⟩", "isotope": "63Cu", "quadrupole_coupling_size_MHz": 1.45, "highest_NQR_line_MHz": 0.724}, "N": {"Vzz_1e21_V_per_m2": -0.36, "asymmetry": 0.0, "isotope": "14N", "quadrupole_coupling_size_MHz": 0.179, "highest_NQR_line_MHz": 0.134}}}, "ground_state": {"method": "r²SCAN", "program": "dft", "energy_above_hull_meV_per_atom": 39, "magnetic_order": "none"}, "notes_on_the_results": {"notes": ["At Cu, a coarser mesh of k-points changes the gradient by 6%.", "Among the atoms of Cu, Vzz lies along 4 different directions.", "By Löwdin's projections, Cu's d orbitals hold 9.66 electrons, and dxy + dx²−y² − (dxz + dyz)/2 − dz² is +0.03, with z along the axis of Vzz. These counts move charge from anions to cations, so they compare only between sites with like neighbours, and to about 0.03 electron. A positive imbalance makes Vzz more positive, but uneven p orbitals, which aren't counted, often outweigh it.", "At V and N, a coarser mesh of k-points may change the gradient by up to a quarter, or by 0.04 × 10²¹ V/m² where it is small."]}, "run_times": {"this_property": ["r²SCAN single point with electric field gradients, 2 runs (24 atoms): 11 s (500 k-points) and 32 s (686 k-points) on 16 vCPUs.", "r²SCAN single point (24 atoms, 500 k-points): 12 s on 16 vCPUs (AMD EPYC).", "Together these used 15 vCPU-minutes."]}}